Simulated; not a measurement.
{"material": "amorphous SiO₂/largely crystalline HfO₂ with an oxide layer of 75% Ge and 25% Gd", "family": "dipole layers between amorphous silica and largely crystalline hafnia", "design": {"dopant": "Gd", "codopant": "Ge", "share": 75}, "added_cations_1e14_per_cm2": {"Gd": 1.81, "Ge": 5.44}, "method": "Learned potentials made this structure. NEP89 quenched the two films, and PET-MAD relaxed them, and then, with every mass set to 25 u, melted the middle of the stack at 5000 K, held it at 3200 K for 4.5 ps, cooled it to 1400 K in 9 ps and then to 100 K, and relaxed it. r²SCAN in VASP at 420 eV (PAW, Γ point, dipole correction) then relaxed it for up to 12 steps, towards 0.12 eV/Å. Atoms tagged 0 stayed where the potentials put them, and those tagged 2 moved as one body. A threshold shift is the vacuum step of a blank, which is the same stack with a layer of HfO₂, less this stack's. The learned potential is poor for open 4f shells, so it melted Y in place of Gd, and only the DFT relaxation tells the two apart. There Gd is trivalent, with its 4f electrons held in the core, so their levels are left out of the gap. Our DFT code has no PAW file of Eu, Gd or Yb with 4f in the core, so VASP calculated these cells. The undoped ones are our DFT code's.", "check_against_measurements": "This method missed its check: for six elements, differences between mean shifts were 0.32 V off, where 0.25 was allowed and predicting no change gives 0.44. That supports a large change's direction, and not its size. The other quantities are unchecked. Measured with Gd alone, in other stacks: about −0.35 V from a cap of unknown dose, though +0.11 V without the gate's silicon overlayer (Caraveo-Frescas et al., Applied Physics Letters, 2012). No measured shift was compared for Ge.", "limits": "There is no silicon channel, gate metal or fixed charge, and the layer was put at the interface by hand. The potentials have no explicit long-range electrostatics. PET-MAD's energies favour large dipoles more than r²SCAN's do, so it probably exaggerates differences between layers. The slab's free faces can set its gap. The melt's height is fixed by an assumed volume for each oxide, which the added thickness mostly repeats.", "note": "This is one small glass. Its step scatters from glass to glass by 0.6 to 1.2 V, depending on the layer, so only the mean of many is a prediction. A state's shares are of its weight inside VASP's PAW spheres, and another division would give other shares.", "zero_of_the_shifts": "The blank only adds HfO₂ to HfO₂, which should shift nothing, yet its vacuum step lies 0.26 ± 0.05 V from that of the stack with no layer, for an unknown cause. So the zero of these shifts is unsure by about that much, and those from the blank were mostly more negative than the measured ones. This layer's mean shift is negative from the blank and positive from the stack with no layer, so the calculation doesn't show which way it moves a threshold.", "threshold_shift_of_all_cells_V": {"mean": -0.176, "standard_error": 0.08, "cells": 125, "mean_from_the_stack_with_no_layer": 0.092}, "r2SCAN": {"vacuum_step_hafnia_less_silica_eV": -1.565, "slab_gap_eV": 4.192, "highest_filled_state_shares": {"Si": 0.0, "O": 0.93, "Hf": 0.06, "Ge": 0.0, "Gd": 0.0}, "lowest_empty_state_shares": {"Si": 0.0, "O": 0.36, "Hf": 0.33, "Ge": 0.27, "Gd": 0.04}, "threshold_shift_V": -0.213, "largest_force_left_eV_per_angstrom": 0.075, "dopants": {"Gd": {"effective_coordination_number": 4.87, "oxygen_bond_angstrom": 2.269, "share_of_its_oxygens_on_Si": 0.4, "share_of_its_oxygens_on_Hf": 0.6}, "Ge": {"effective_coordination_number": 4.26, "oxygen_bond_angstrom": 1.797, "share_of_its_oxygens_on_Si": 0.08, "share_of_its_oxygens_on_Hf": 0.84}}, "Si_O_Si_bridges": 44, "oxygens_on_one_Si": 8, "O_O_bonds": 0}, "structure_from_the_learned_potentials": {"cell_angstrom": [10.5, 10.5, 29.0], "elements": "Si O O Si O O O O O O O O O O Si O O O O Si O Si O Si O O O Si O O Si O Si Si O O O O O Si O O Si Si Si Si Si O O O O O O Si Si O O O Si Si Si Si O O O O O O Si Si O O O O O Hf O O Hf Hf O O O Hf Hf O Hf O Hf O O Hf O O O O O O O O O O Hf Hf O Hf O Hf Hf Hf O O Hf O O O O O O O O Hf O O O O O O Hf O O Hf O Hf Hf O Hf O Hf Hf Hf O O O O Ge O O O O O O Ge Ge O Gd Gd O O O O O Ge O Ge Ge O", "tags": "01100000110010110111111101010010011001101110101111100110110000110000011012222112121222122211122222122121112111112111221112112121122211112221212211111111111111111111111", "positions_angstrom": [[5.218, 5.362, 7.918], [1.14, 6.062, 11.457], [7.923, 3.798, 9.184], [4.324, 3.213, 6.029], [1.137, 1.319, 5.844], [6.629, 0.207, 6.047], [0.399, 10.289, 7.999], [4.559, 6.758, 7.358], [2.47, 4.424, 9.948], [0.302, 2.991, 12.24], [2.836, 3.386, 5.387], [2.194, 7.564, 6.574], [0.786, 8.022, 9.819], [7.838, 1.337, 8.164], [2.349, 2.933, 9.256], [9.351, 6.114, 9.874], [4.456, 1.588, 6.157], [9.201, 9.414, 9.84], [6.535, 6.948, 11.418], [10.478, 2.586, 10.698], [5.57, 5.377, 9.462], [4.549, 9.7, 9.338], [4.116, 0.162, 10.543], [4.714, 1.692, 10.643], [0.028, 6.51, 5.426], [1.634, 0.994, 13.488], [10.154, 7.907, 7.58], [10.486, 6.906, 10.728], [5.563, 3.87, 5.152], [4.366, 4.037, 7.451], [0.677, 2.389, 13.721], [4.326, 9.26, 6.206], [7.028, 4.199, 5.854], [9.239, 4.756, 9.0], [9.608, 7.669, 11.848], [3.38, 8.829, 8.57], [7.637, 2.713, 6.063], [5.693, 8.796, 10.034], [3.865, 2.421, 9.466], [1.472, 2.885, 6.123], [3.827, 6.447, 11.012], [10.272, 10.067, 12.276], [6.231, 8.541, 11.562], [0.607, 7.782, 6.256], [2.58, 5.396, 11.227], [0.201, 0.11, 6.377], [9.152, 9.189, 11.477], [5.518, 4.731, 12.043], [1.806, 3.189, 14.6], [4.4, 2.079, 12.157], [7.594, 9.381, 11.884], [1.792, 2.91, 7.715], [9.182, 0.542, 6.066], [5.394, 5.924, 10.947], [7.738, 2.195, 9.546], [9.522, 5.233, 7.476], [6.319, 1.894, 10.28], [1.358, 1.937, 10.119], [10.381, 8.952, 8.812], [7.81, 1.194, 6.562], [5.103, 0.162, 6.599], [3.623, 8.076, 7.145], [10.396, 3.861, 9.684], [9.036, 1.826, 10.509], [5.194, 0.178, 8.206], [0.514, 9.245, 5.542], [6.644, 5.122, 7.149], [0.252, 3.848, 5.65], [9.777, 5.136, 5.888], [4.494, 4.793, 13.287], [2.981, 4.717, 12.674], [8.309, 4.967, 5.167], [0.015, 9.681, 20.144], [5.321, 8.492, 22.023], [5.322, 5.773, 21.838], [1.824, 7.028, 23.42], [1.823, 5.774, 21.838], [7.066, 4.99, 20.149], [8.866, 5.855, 19.815], [5.319, 1.772, 23.412], [4.287, 9.093, 17.647], [3.569, 0.479, 23.776], [3.534, 9.842, 20.192], [7.07, 9.61, 22.309], [0.071, 4.365, 22.326], [1.818, 3.247, 22.03], [9.32, 0.654, 15.86], [7.067, 2.919, 23.846], [8.818, 1.772, 23.414], [8.82, 3.25, 22.033], [8.376, 7.53, 18.928], [5.377, 9.613, 19.293], [9.422, 10.121, 17.826], [7.07, 8.174, 23.842], [1.814, 0.524, 21.825], [8.825, 5.778, 21.844], [8.817, 0.525, 21.825], [1.823, 8.494, 22.022], [8.054, 2.175, 18.879], [0.068, 2.919, 23.848], [5.319, 0.521, 21.824], [5.17, 8.718, 12.761], [3.57, 4.362, 22.319], [1.808, 0.296, 19.653], [1.215, 6.804, 17.663], [5.245, 5.796, 19.636], [3.572, 8.176, 23.841], [10.286, 3.18, 18.44], [8.892, 0.421, 19.65], [5.664, 4.705, 15.986], [3.326, 6.894, 19.063], [3.424, 4.562, 20.023], [5.322, 7.026, 23.421], [2.378, 8.868, 13.709], [0.121, 7.063, 19.925], [5.514, 0.905, 17.847], [7.067, 0.478, 23.781], [3.574, 5.731, 23.793], [10.43, 5.168, 15.382], [7.428, 5.779, 15.773], [1.61, 4.194, 18.144], [3.572, 9.61, 22.305], [5.975, 8.346, 15.649], [4.831, 3.625, 14.38], [7.072, 5.731, 23.799], [6.83, 9.419, 17.702], [8.822, 8.497, 22.031], [5.868, 7.656, 19.416], [10.28, 8.29, 18.273], [5.321, 3.246, 22.027], [0.079, 5.732, 23.802], [1.817, 1.772, 23.413], [10.48, 4.512, 20.179], [6.991, 7.496, 17.31], [4.224, 8.325, 14.46], [2.792, 1.828, 18.84], [0.072, 9.612, 22.307], [0.066, 0.477, 23.782], [8.824, 7.029, 23.427], [1.639, 5.813, 19.558], [7.07, 4.364, 22.324], [1.676, 9.279, 18.177], [3.568, 2.92, 23.842], [0.076, 8.175, 23.84], [3.817, 4.055, 16.897], [9.126, 5.749, 16.271], [3.113, 7.291, 16.035], [9.096, 7.491, 16.634], [5.273, 3.373, 19.003], [5.68, 5.903, 17.63], [10.221, 2.103, 16.898], [9.804, 1.875, 14.353], [6.454, 2.373, 18.126], [3.472, 3.387, 18.541], [4.536, 10.404, 15.153], [1.977, 5.151, 15.964], [3.689, 1.718, 14.065], [4.649, 6.078, 14.313], [0.12, 1.67, 19.691], [0.01, 9.738, 15.094], [7.357, 0.485, 15.616], [9.14, 4.925, 17.913], [0.932, 9.842, 13.619], [6.697, 3.187, 16.609], [2.894, 7.999, 17.659], [5.954, 10.146, 16.274], [7.172, 10.023, 20.207]]}, "structure_after_r2SCAN": {"cell_angstrom": [10.5, 10.5, 29.0], "elements": "Si O O Si O O O O O O O O O O Si O O O O Si O Si O Si O O O Si O O Si O Si Si O O O O O Si O O Si Si Si Si Si O O O O O O Si Si O O O Si Si Si Si O O O O O O Si Si O O O O O Hf O O Hf Hf O O O Hf Hf O Hf O Hf O O Hf O O O O O O O O O O Hf Hf O Hf O Hf Hf Hf O O Hf O O O O O O O O Hf O O O O O O Hf O O Hf O Hf Hf O Hf O Hf Hf Hf O O O O Ge O O O O O O Ge Ge O Gd Gd O O O O O Ge O Ge Ge O", "tags": "01100000110010110111111101010010011001101110101111100110110000110000011012222112121222122211122222122121112111112111221112112121122211112221212211111111111111111111111", "positions_angstrom": [[5.218, 5.362, 7.918], [1.014, 6.053, 11.436], [7.858, 3.815, 9.176], [4.324, 3.213, 6.029], [1.137, 1.319, 5.844], [6.629, 0.207, 6.047], [0.399, 10.289, 7.999], [4.559, 6.758, 7.358], [2.383, 4.472, 9.84], [0.087, 3.096, 12.184], [2.836, 3.386, 5.387], [2.194, 7.564, 6.574], [0.746, 8.038, 9.852], [7.838, 1.337, 8.164], [2.299, 2.941, 9.253], [9.261, 6.135, 9.86], [4.456, 1.588, 6.157], [9.117, 9.372, 9.77], [6.405, 6.938, 11.485], [10.387, 2.612, 10.656], [5.517, 5.389, 9.476], [4.534, 9.705, 9.328], [4.105, 0.168, 10.531], [4.674, 1.705, 10.632], [0.028, 6.51, 5.426], [1.303, 1.099, 13.475], [10.154, 7.907, 7.58], [10.382, 6.932, 10.724], [5.563, 3.87, 5.152], [4.366, 4.037, 7.451], [0.324, 2.477, 13.672], [4.326, 9.26, 6.206], [7.028, 4.199, 5.854], [9.172, 4.776, 8.982], [9.504, 7.712, 11.832], [3.38, 8.829, 8.57], [7.637, 2.713, 6.063], [5.633, 8.749, 10.012], [3.812, 2.439, 9.471], [1.472, 2.885, 6.123], [3.713, 6.435, 11.014], [10.051, 10.16, 12.177], [6.085, 8.53, 11.569], [0.607, 7.782, 6.256], [2.444, 5.394, 11.146], [0.201, 0.11, 6.377], [8.992, 9.206, 11.406], [5.363, 4.726, 12.067], [1.389, 3.315, 14.57], [4.322, 2.103, 12.131], [7.447, 9.378, 11.852], [1.792, 2.91, 7.715], [9.182, 0.542, 6.066], [5.287, 5.914, 10.961], [7.683, 2.208, 9.525], [9.522, 5.233, 7.476], [6.271, 1.909, 10.263], [1.306, 1.976, 10.154], [10.381, 8.952, 8.812], [7.81, 1.194, 6.562], [5.103, 0.162, 6.599], [3.623, 8.076, 7.145], [10.333, 3.864, 9.622], [8.975, 1.82, 10.469], [5.194, 0.178, 8.206], [0.514, 9.245, 5.542], [6.644, 5.122, 7.149], [0.252, 3.848, 5.65], [9.777, 5.136, 5.888], [4.24, 4.798, 13.22], [2.777, 4.608, 12.547], [8.309, 4.967, 5.167], [-0.582, 9.781, 19.975], [4.706, 8.632, 21.837], [4.707, 5.913, 21.652], [1.209, 7.167, 23.234], [1.208, 5.914, 21.652], [6.479, 5.123, 19.984], [8.282, 5.958, 19.643], [4.704, 1.912, 23.226], [3.729, 9.176, 17.51], [2.954, 0.619, 23.59], [2.927, 9.954, 20.026], [6.455, 9.75, 22.123], [-0.544, 4.505, 22.14], [1.203, 3.387, 21.844], [8.895, 0.719, 15.7], [6.453, 3.059, 23.66], [8.203, 1.912, 23.228], [8.206, 3.39, 21.847], [7.815, 7.646, 18.785], [4.778, 9.718, 19.141], [8.88, 10.226, 17.656], [6.455, 8.314, 23.656], [1.199, 0.663, 21.639], [8.21, 5.918, 21.658], [8.203, 0.665, 21.639], [1.208, 8.634, 21.836], [7.503, 2.284, 18.758], [-0.546, 3.058, 23.661], [4.704, 0.661, 21.638], [4.957, 8.73, 12.704], [2.956, 4.502, 22.132], [1.211, 0.404, 19.477], [0.692, 6.938, 17.494], [4.653, 5.948, 19.495], [2.957, 8.315, 23.655], [9.718, 3.28, 18.287], [8.298, 0.515, 19.47], [5.164, 4.827, 15.927], [2.762, 6.974, 18.901], [2.831, 4.671, 19.883], [4.707, 7.166, 23.235], [2.083, 8.972, 13.56], [-0.458, 7.149, 19.725], [4.983, 1.006, 17.648], [6.453, 0.617, 23.595], [2.959, 5.87, 23.607], [9.885, 5.251, 15.209], [6.891, 5.894, 15.659], [1.038, 4.296, 18.003], [2.957, 9.75, 22.119], [5.547, 8.428, 15.539], [4.485, 3.669, 14.358], [6.457, 5.871, 23.613], [6.289, 9.514, 17.609], [8.207, 8.636, 21.845], [5.287, 7.785, 19.307], [9.73, 8.399, 18.112], [4.706, 3.386, 21.841], [-0.536, 5.871, 23.616], [1.203, 1.912, 23.227], [9.883, 4.621, 20.016], [6.474, 7.595, 17.199], [3.874, 8.363, 14.325], [2.207, 1.921, 18.673], [-0.542, 9.752, 22.121], [-0.549, 0.617, 23.596], [8.209, 7.169, 23.241], [1.063, 5.915, 19.386], [6.456, 4.504, 22.138], [1.111, 9.392, 18.012], [2.954, 3.06, 23.656], [-0.539, 8.315, 23.654], [3.306, 4.194, 16.806], [8.596, 5.856, 16.103], [2.647, 7.374, 15.856], [8.575, 7.6, 16.494], [4.692, 3.434, 18.903], [5.169, 6.034, 17.534], [9.683, 2.191, 16.762], [9.425, 1.927, 14.21], [5.897, 2.482, 18.01], [2.901, 3.49, 18.414], [4.125, 10.438, 15.019], [1.473, 5.259, 15.773], [3.387, 1.766, 13.969], [4.28, 6.124, 14.208], [-0.472, 1.756, 19.51], [-0.339, 9.816, 15.008], [6.937, 0.56, 15.474], [8.604, 5.04, 17.757], [0.632, 9.934, 13.559], [6.21, 3.325, 16.532], [2.333, 8.088, 17.478], [5.527, 10.257, 16.148], [6.564, 10.16, 20.046]]}, "run_times": ["melt and quench of 2 cells with the learned potential PET-MAD, 64 runs (167 atoms): 2,115 to 6,260 s each on 4 vCPUs (AMD EPYC, Intel Xeon).", "r²SCAN relaxation in VASP, 127 runs (167 atoms): 898 to 16,058 s each on 16 vCPUs (AMD EPYC, Intel Xeon).", "HSE06 single point in VASP, 4 runs (167 atoms): 1,691 to 2,529 s each on 16 vCPUs (AMD EPYC).", "r²SCAN relaxation in VASP, with no result as it passed its time limit: 24,004 s on 16 vCPUs (AMD EPYC)."]}